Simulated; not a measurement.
{"formula": "Sr2AuN", "space_group": "R-3m", "property": "refractive index and optical absorption", "method": {"name": "r²SCAN by independent particles, moved to HSE06's gap, without excitons, local fields, phonons or spin–orbit coupling", "program": "dft", "known_error": "In our tests on 54 crystals with direct gaps over 1.2 eV, it missed the refractive index measured below the gap by 3% on average, while Abbe numbers were about a quarter too high, and absorption near the edge was often only half the measured."}, "notes": ["If p, d or f levels of Au form a band edge, spin–orbit coupling mixes them, which can brighten a weak or forbidden transition, though not one that parity forbids, and can shrink the spread between polarisations.", "The onsets share the error of HSE06's gap. In our tests on 150 semiconductors to which it gave 1 to 4 eV, HSE06 missed the measured gap by 0.3 eV on average, and was up to about 1 eV too narrow in ionic ones.", "Coordinates of k are in the reciprocal axes of the conventional cell.", "The remaining notes are on the crystal's structure and ground state.", "With spin–orbit coupling a gap in r²SCAN is usually too narrow, so it needn't be nearer the real one than the gap without."], "caution": "Some of these results are doubtful; see the notes after them.", "structure": {"cell": {"a": 3.877, "c": 22.318}, "sites": [["Sr", "6c", 0, 0, 0.2273], ["Au", "3a", 0, 0, 0], ["N", "3b", 0, 0, 0.5]], "relaxed_in": "r²SCAN", "starting_structure": "a calculated one from the Alexandria database"}, "values": {"refractive_index_at_long_wavelengths": 2.99, "electronic_permittivity": 8.94, "refractive_index_at_589_nm": 3.67, "refractive_index_at_589_nm_by_polarisation": {"across c": 3.5, "along c": 3.99}, "birefringence_at_long_wavelengths": 0.012, "birefringence_at_589_nm": 0.497, "abbe_number": null, "onset_of_direct_absorption_at_1_per_μm_eV": 1.21, "onset_above_band_gap_eV": 0.03, "onset_of_direct_absorption_at_10_per_μm_eV": 2.08, "direct_absorption_at_589_nm_per_μm": 11, "efficiency_of_an_ideal_solar_cell_0.5_μm_thick_by_direct_absorption_percent": 31.6}, "ground_state": {"method": "r²SCAN", "program": "dft", "energy_above_hull_meV_per_atom": 8, "magnetic_order": "none"}, "notes_on_the_results": {"notes": ["Every transition is moved up by 0.41 eV, which makes the least direct gap 1.18 eV, as in HSE06. That is also its band gap.", "The transition across r²SCAN's least direct gap, at the zone-boundary point k = (0.5, 0, 0.5), is weak: its Kane energy 2|p|²/m is 0.42 eV, as a mean over polarisations (0.59 across c and 0.09 along c). That is summed over the 2 transitions within about 0.03 eV of the lowest. The first transition at that point whose mean Kane energy is 1 eV or more lies 0.74 eV higher.", "Some polarisation reaches 1 per μm at 1.20 eV, and at 1.49 eV all of them do, a spread of 0.29 eV. By axis, it is first reached at 1.20 eV across c and 1.49 eV along c.", "Up to 8 eV, the mean ε₂, smoothed by 0.1 eV, has peaks of 21 at 3.0 eV and 6.4 at 6.4 eV.", "Light of 589 nm lies above the direct gap, so the index there is the real part of a complex one, which we haven't tested and which can change fast with the wavelength. The mean index rises by 0.5716 from 656 to 486 nm, for an Abbe number of 4.7, which doesn't count, since the crystal absorbs at or near those wavelengths.", "Sunlight (AM1.5G) offers 40.9 mA/cm² above the band gap of 1.18 eV, of which a film 500 nm thick on a mirror, with no reflection at its front, absorbs 38.7. With only the radiative loss of a perfect absorber with that gap, a film's efficiency would be 31.6%.", "Spin–orbit coupling, which is left out, narrows the least direct gap by 0.11 eV, and may move the onsets by as much.", "The remaining notes are on the crystal's structure and ground state.", "Another structure of this formula, a measured one (COD 1510242) in space group Cmcm, lies 5 meV per atom below the crystal.", "At its size, the gap in r²SCAN is typically 20 to 40% too narrow, by our tests, and can be under half the real one."]}, "run_times": {"this_property": ["HSE06 single point with band energies (4 atoms, 196 k-points, bands at 3 k-points): 16 s on 16 vCPUs (AMD EPYC).", "r²SCAN single point with independent-particle optics (4 atoms, 432 k-points, 51 bands, k·p interpolation between the k-points): 26 s on 4 vCPUs (AMD EPYC).", "r²SCAN single point with independent-particle optics (4 atoms, 432 k-points, 1 k-point for the optics, 17 empty bands): 8 s on 4 vCPUs (AMD EPYC).", "Together these used 6.5 vCPU-minutes."]}}